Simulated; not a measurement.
{"formula": "Ag2PdAuBr6", "space_group": "P1", "property": "magnetic ground state among collinear orders", "method": {"name": "r²SCAN+rVV10", "program": "dft", "known_error": "On insulators without a U in our tests, it told rightly whether a magnet has a net moment or is an antiferromagnet in 124 of 135, missed measured ordered moments by 0.4 μB on average, and gave an order to 9 of 22 that really have none. Its competing phases and elements may have used any of our builds. Put on one zero, their energies agreed within 0.13 meV per atom in nine of ten, but about one magnetic run in fifty ended in another state."}, "notes": ["The moments are spins alone, and a site's is that within a sphere whose radius is about 0.4 of its atom's shortest bond.", "A label such as Br1 counts that element's sites, in the structure's order.", "The values with spin–orbit coupling rest on a further run, with no atom moved and the spins started along c. All the others leave it out.", "Without a U, the gap in r²SCAN+rVV10 of a compound with moments on an open d shell can be several times too narrow."], "caution": "Some of these results are doubtful; see the notes after them.", "values": {"magnetic_order": "antiferromagnetic", "kind_of_order_is_decided_in_this_method": true, "net_moment_μB_per_formula_unit": 0.0, "site_moments_μB": {"Pd": [0.05, -0.05], "Au": [0.32, -0.32], "Br1": [0.08, -0.08], "Br2": [0.11, -0.11], "Br5": [0.12, -0.12], "Br6": [0.08, -0.08]}, "with_spin_orbit": {"sizes_of_spin_moments_μB": {"Au": 0.32}}, "without_it_on_the_same_k_points": {"sizes_of_spin_moments_μB": {"Au": 0.32}}, "list_of_orders": [{"order": "the ground state's order (spins opposed in all of the Au–Au pairs at 6.36 Å, all at 6.83 Å and all at 7.47 Å)", "energy_meV_per_magnetic_atom": -2.5}, {"order": "spins opposed in none of the Au–Au pairs at 6.36 Å, all at 6.83 Å and all at 7.47 Å", "energy_meV_per_magnetic_atom": -1.2}, {"order": "parallel spins", "energy_meV_per_magnetic_atom": 0}, {"order": "spins opposed in all of the Au–Au pairs at 6.36 Å, none at 6.83 Å and none at 7.47 Å", "energy_meV_per_magnetic_atom": 1.0}]}, "structure": {"cell": {"a": 6.36, "b": 6.825, "c": 7.467, "alpha": 73.53, "beta": 69.61, "gamma": 62.94}, "sites": [["Ag", "1a", 0, 0, 0], ["Ag", "1a", 0.2418, 0.3912, 0.4985], ["Pd", "1a", 0.5012, 0.2091, 0.9759], ["Au", "1a", 0.491, 0.7119, 0.4866], ["Br", "1a", 0.0943, 0.7166, 0.7224], ["Br", "1a", 0.2513, 0.0618, 0.2667], ["Br", "1a", 0.4151, 0.0377, 0.7749], ["Br", "1a", 0.6044, 0.3791, 0.1643], ["Br", "1a", 0.7529, 0.3494, 0.6853], ["Br", "1a", 0.9076, 0.6795, 0.2724]], "relaxed_in": "r²SCAN+rVV10", "starting_structure": "a calculated one from the Alexandria database"}, "ground_state": {"method": "r²SCAN+rVV10", "program": "dft", "energy_above_hull_meV_per_atom": 56}, "notes_on_the_results": {"notes": ["By their coarse meshes of k-points, the list's energies can be several meV off.", "The crystal's relaxation moved far from the starting structure.", "Spins are opposed in all of the Au–Au pairs at 6.36 Å and in all at 6.83 Å. The spins form alternating (111) layers, 5.2 Å apart. With its spins parallel, the net moment is 1.00 μB per formula unit, which counts the spin outside the spheres too.", "This is the lowest state found from 13 collinear starts. The list's distances and energies, per Au, are from rougher runs with fewer k-points, on the structure relaxed from parallel spins. With the full k-points, and relaxed only where that promised a gain, this state lies 2.6 meV per Au below parallel spins. Relaxing this order promised next to no gain, so its structure is the one to which the parallel start relaxed. The list leaves out further states, from +1.4 up."]}}